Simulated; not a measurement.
{"formula": "K2YBiTe4", "space_group": "P2/m", "property": "refractive index and optical absorption", "method": {"name": "r²SCAN with spin–orbit coupling, by independent particles, with the shift that would give HSE06's gap without the coupling, and without excitons, local fields or phonons", "program": "dft", "known_error": "In our tests it missed 15 measured gaps of compounds of Tl, Pb or Bi by 0.4 eV on average, mostly too low, and eight refractive indices were 4% too high."}, "notes": ["Each transition is smeared by 0.1 eV, which limits how well an onset is placed.", "The remaining notes are on the crystal's structure and ground state.", "Without spin–orbit coupling, the gap in r²SCAN+rVV10 of a compound of Pb, Bi or Po can be far wider than the real one, as it is in PbTe and Bi₂Te₃.", "With spin–orbit coupling a gap in r²SCAN+rVV10 is usually too narrow, so it needn't be nearer the real one than the gap without."], "structure": {"cell": {"a": 7.836, "b": 4.496, "c": 8.513, "beta": 107.65}, "sites": [["K", "1a", 0, 0, 0], ["K", "1e", 0.5, 0.5, 0], ["Y", "1f", 0, 0.5, 0.5], ["Bi", "1g", 0.5, 0, 0.5], ["Te", "2m", 0.2335, 0, 0.7118], ["Te", "2n", 0.2576, 0.5, 0.286]], "relaxed_in": "r²SCAN+rVV10", "starting_structure": "a calculated one from the Alexandria database"}, "values": {"refractive_index_at_long_wavelengths": 2.98, "electronic_permittivity": 8.89, "refractive_index_at_589_nm": 3.85, "refractive_index_at_589_nm_by_polarisation": {"nearly perpendicular to the ab plane": 3.21, "along b": 4.09, "at 7° from a": 4.23}, "birefringence_at_long_wavelengths": 0.4, "birefringence_at_589_nm": 1.023, "abbe_number": null, "onset_of_direct_absorption_at_1_per_μm_eV": 1.57, "onset_above_band_gap_eV": 0.06, "onset_of_direct_absorption_at_10_per_μm_eV": 1.91, "direct_absorption_at_589_nm_per_μm": 18, "efficiency_of_an_ideal_solar_cell_0.5_μm_thick_by_direct_absorption_percent": 29.4}, "ground_state": {"method": "r²SCAN+rVV10", "program": "dft", "energy_above_hull_meV_per_atom": 4, "magnetic_order": "none"}, "notes_on_the_results": {"notes": ["Every transition is moved up by 0.24 eV, which without the coupling would make the least direct gap 2.26 eV, as in HSE06. The coupling narrows r²SCAN's least direct gap by 0.72 eV, to 1.31 eV, which the shift makes 1.54 eV. It narrows r²SCAN's band gap by 0.71 eV, and the same change turns the 2.22 eV in HSE06 into 1.51 eV.", "Some polarisation reaches 1 per μm at 1.54 eV, and at 1.71 eV all of them do, a spread of 0.17 eV. The first polarisation lies along b and the last at 30° from c, 90° apart.", "Up to 9 eV, the mean ε₂, smoothed by 0.1 eV, has peaks of 11 at 2.4 eV and 11 at 3.7 eV.", "Light of 589 nm lies above the direct gap, so the index there is the real part of a complex one, which we haven't tested and which can change fast with the wavelength. The mean index doesn't rise from 656 nm to 486, where it is 3.84 and 3.06, so it has no Abbe number.", "Sunlight (AM1.5G) offers 28.6 mA/cm² above the band gap of 1.51 eV, of which a film 500 nm thick on a mirror, with no reflection at its front, absorbs 26.3. With only the radiative loss of a perfect absorber with that gap, a film's efficiency would be 29.4%.", "Without the coupling, by the same functional and shift, absorption would reach 1 per μm at 2.28 eV, which is 0.06 eV above its band gap of 2.22 eV; the spread between polarisations would be 0.32 eV; the index at 589 nm would be 3.45; a film's efficiency would be 16.0%."]}, "run_times": {"this_property": ["r²SCAN single point, 2 runs (8 atoms): 11 s (32 k-points) and 26 s (140 k-points) on 4 vCPUs (Intel Xeon).", "r²SCAN single point with band energies (8 atoms, 32 k-points, bands at 96 k-points): 11 s on 16 vCPUs (Intel Xeon).", "r²SCAN single point with band energies (8 atoms, 32 k-points, bands at 27 k-points): 23 s on 4 vCPUs (Intel Xeon).", "HSE06 single point with band energies (8 atoms, 45 k-points, bands at 9 k-points): 21 s on 16 vCPUs (Intel Xeon).", "r²SCAN+SOC single point with band energies (8 atoms, 32 k-points, with a search for the band edges over many further k-points): 17 s on 16 vCPUs (Intel Xeon).", "r²SCAN+SOC single point with independent-particle optics (8 atoms, 50 k-points, 1,350-point k-mesh for the optics, 216 bands): 11 min on 16 vCPUs (Intel Xeon).", "r²SCAN single point with independent-particle optics (8 atoms, 50 k-points, 1,350-point k-mesh for the optics, 108 bands): 57 s on 16 vCPUs (Intel Xeon).", "r²SCAN single point with independent-particle optics (8 atoms, 60 k-points, 30-point k-mesh for the optics, 108 bands, k·p interpolation between the k-points): 58 s on 4 vCPUs (Intel Xeon).", "Together these used 3.6 vCPU-hours."]}}